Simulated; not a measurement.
{"material": "amorphous La₅₅Si₃₆Y₉ oxynitride with 20% N", "family": "silicate, aluminate and oxynitride glasses", "design": {"Al": 0, "Mg": 0, "Sr": 0, "La": 55, "Y": 9, "Sc": 0, "Ta": 0, "Ti": 0, "nitrogen": 20}, "nominal_atomic_percent": {"La": 21.76, "Si": 14.24, "Y": 3.56, "O": 48.34, "N": 12.09}, "method": "A learned potential (a NEP fitted to r²SCAN) cooled 16 melts of about 398 atoms from 3638 K at 7 K/ps in LAMMPS. Anions were kept from pairing in the melts, and any percentage of N in the name is of the anions. The densities and neighbours are the potential's, at 300 K, over the 16 that stayed amorphous. The mean coordination counts the anions around a cation, which lie within 3.2 Å of La, 2.1 Å of Si and 3 Å of Y, or 0.1 Å more for nitrogen. The neighbours are counted in the same way. The rest are means over small cells, which the potential quenched faster. r²SCAN in the DFT code relaxed the atoms without spin, in a cell whose volume the potential had set, and HSE06 was run on the result. A gap lies between a cell's highest filled and lowest empty levels at Γ, so tail and defect states count. The formation energy is from the elements' crystals and O₂ and N₂ molecules, with no correction. The quench is many orders of magnitude faster than any real melt's, and the glass has no hydrogen or pores, so a deposited film may be denser or lighter. This composition may crystallise, unmix or lose nitrogen when it is really melted.", "check_against_measurements": {"summary": "This method's density was compared with 56 measurements on bulk silicate, aluminate and oxynitride glasses, of which 23 were new after the potential's last refit. It was 4% low on average and 11% low at worst, in the only glass with Ta, and a change between two glasses was off by 3.7% (root mean square). Only one glass had Ti, and every one with nitrogen also had Mg, Sr, Sc, Y or La. The number density is the same quantity over the known mean mass, so it has the same errors. No deposited film was compared, and nor was any gap, formation energy or coordination number.", "properties": {"density": {"bar": "met", "least_change_taken_as_resolved": "8%"}, "number density": {"bar": "met", "least_change_taken_as_resolved": "8%"}}}, "density_g_per_cm3": {"mean": 5.151, "standard_error": 0.006}, "atoms_per_nm3": {"mean": 66.25, "standard_error": 0.084}, "mean_coordination": {"mean": 5.876, "standard_error": 0.014}, "formation_energy_ev_per_atom": {"mean": -3.053, "standard_error": 0.013}, "r2scan_gap_ev": {"mean": 3.388, "standard_error": 0.073}, "hse06_gap_ev": {"mean": 4.303, "standard_error": 0.079}, "each_glass_density_g_per_cm3": [5.166, 5.151, 5.14, 5.144, 5.151, 5.11, 5.168, 5.191, 5.158, 5.162, 5.167, 5.189, 5.151, 5.133, 5.114, 5.117], "neighbours": {"La": {"O": {"number": 5.838, "distance_angstrom": 2.561}, "N": {"number": 1.206, "distance_angstrom": 2.686}}, "Si": {"O": {"number": 2.545, "distance_angstrom": 1.656}, "N": {"number": 1.455, "distance_angstrom": 1.715}}, "Y": {"O": {"number": 5.176, "distance_angstrom": 2.335}, "N": {"number": 1.07, "distance_angstrom": 2.458}}}, "small_cells": {"asked": 6, "relaxed": 6, "with_hse06": 6, "whose_relaxation_ended_early": 0, "with_crystalline_order": 0}, "run_times": ["a learned potential's quench at 7 K/ps in LAMMPS, 4 melts to a run, 4 runs (397 to 399 atoms): 4,407 to 4,585 s each on 4 vCPUs (AMD EPYC).", "a learned potential's quench of 6 small cells in LAMMPS (81 atoms): 234 s on 4 vCPUs (AMD EPYC).", "r²SCAN relaxation, 6 runs (78 to 81 atoms): 48 to 103 s each on 16 vCPUs (AMD EPYC).", "r²SCAN single point, 6 runs (78 to 81 atoms): 11 to 14 s each on 16 vCPUs (AMD EPYC).", "HSE06 single point, 6 runs (78 to 81 atoms): 20 to 31 s each on 16 vCPUs (AMD EPYC, Intel Xeon)."]}